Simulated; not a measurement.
{"formula": "ZrVO4", "space_group": "C2/m", "property": "lattice thermal conductivity", "of": {"temperature_K": 600}, "method": {"name": "the phonons' Boltzmann equation with three-phonon, four-phonon and isotope scattering but none by spins, and wave-like tunnelling between branches, on forces from r²SCAN+U", "program": "The DFT code, phono3py 4.13 and FourPhonon 1.3, with our own scripts for the force constants", "known_error": "In our test of r²SCAN near 300 K on 7 crystals with such strongly damped phonons, it was typically a factor of 1.4 from the measured value, and mostly too low. None of those was a metal or a magnet, or held hydrogen."}, "notes": ["The crystal is taken as perfectly ordered, and any mixing of its elements on one kind of site, as in a solid solution, would usually lower the conductivity, and greatly if their masses differ widely.", "The conductivity is a mean over directions, for the perfect lattice as it is at 0 K, whether or not that survives to this temperature.", "The force constants were fitted to the forces in 58 randomly displaced supercells, with Born charges found by perturbation theory with PBEsol+U, on the crystal as relaxed in that, with a U of 2.4 eV on V.", "The forces are those of the antiferromagnetic state that was calculated, at 0 K. Heat that the spins carry is left out, and so is their scattering of phonons. That scattering would lower the lattice's part, above all where the spins are disordered. In our test at 300 K, MnF₂, MnO and MnTe, and NiO and Fe₂O₃ with a U, came out at 0.7 to 1.4 times their measured conductivities, but Cr₂O₃ at 3.4 times.", "The strongest bonds set the cubic forces' share, which says little of a loosely held atom.", "The carriers' medians are weighted by the heat that each mode carries, and that of the free path needn't be the product of the other two. These medians follow whichever modes still carry the heat, so more scattering can raise them.", "Branches are counted from the lowest at each wavevector.", "The phonons' mesh has 910 wavevectors, and a listed mode's share of the heat is that of all its equivalent wavevectors together. The modes nearest Γ also stand for the longer waves that the mesh misses, so their shares, and those of the lowest frequencies, depend on the mesh. The four-phonon rates are sampled at random, so the lifetime and share of a mode that is scattered mostly that way can be far off.", "Tunnelling between branches is in the conductivity, and is left out of the shares of the heat and of the medians.", "The grains' walls are taken to scatter every phonon. The values by axis within one grain have the bulk crystal's tunnelling.", "An element's sites are numbered in the order in which the structure lists them.", "The heat capacity and the diffusivity too are the vibrations' alone.", "Wavevectors q are in the reciprocal axes of the conventional cell.", "The remaining notes are on the crystal's structure and ground state.", "r²SCAN+U can choose the wrong magnetic order, or give one to a crystal that really has none.", "A U can give moments to a compound with one d electron that really has none, as it does the metal SrVO₃, and VO₂, whose ions really pair."], "caution": "Some of these results are doubtful; see the notes after them.", "structure": {"cell": {"a": 12.787, "b": 3.865, "c": 6.688, "beta": 107.46}, "sites": [["Zr", "4i", 0.1047, 0, 0.2123], ["V", "4i", 0.1951, 0, 0.7961], ["O", "4i", 0.0608, 0, 0.8799], ["O", "4i", 0.1284, 0, 0.5388], ["O", "4i", 0.2654, 0, 0.1387], ["O", "4i", 0.3448, 0, 0.7664]], "relaxed_in": "r²SCAN+U (U = 1 eV on V)", "starting_structure": "a calculated one from the Alexandria database"}, "values": {"conductivity_W_per_m_K": 3.1, "conductivity_by_axis_W_per_m_K": {"a": 3.2, "b": 3.7, "c": 2.7}, "principal_conductivities_W_per_m_K": [2.5, 3.3, 3.7], "isotopically_pure_conductivity_W_per_m_K": 3.2, "conductivity_in_100_nm_grains_W_per_m_K": 2.7, "conductivity_by_axis_within_one_100_nm_grain_W_per_m_K": {"a": 2.7, "b": 3.2, "c": 2.4}, "frequency_below_which_heat_is_carried_in_100_nm_grains_cm-1": {"50%": 82, "90%": 470}, "percent_of_heat_by_the_lowest_three_branches_in_100_nm_grains": 64, "lattice_thermal_diffusivity_mm2_per_s": 1.1, "isochoric_heat_capacity_MJ_per_m3_K": 2.89, "heat_carriers": {"median_free_path_nm": 12, "median_speed_km_per_s": 3.2, "median_lifetime_ps": 2.9, "percent_of_heat_capacity_that_carries_half_the_heat": 0.92}, "frequency_below_which_heat_is_carried_cm-1": {"50%": 68, "90%": 396}, "percent_of_heat_by_frequency_cm-1": {"0 to 100": 66, "100 to 200": 12, "200 to 300": 8, "300 to 400": 4, "400 to 500": 2, "500 to 600": 2, "600 to 700": 2, "over 700": 3}, "percent_of_heat_by_branch": {"1": 31, "2": 24, "3": 15, "4": 2, "5": 1, "6": 1, "7 to 36": 25}, "modes_that_carry_the_most_heat": [{"branch": 2, "at": "q = (0, 1/13, 0)", "equivalent_wavevectors": 2, "frequency_cm-1": 22, "speed_km_per_s": 3.5, "lifetime_ps": 40, "percent_of_heat": 2.2}, {"branch": 1, "at": "q = (0, 1/13, 0)", "equivalent_wavevectors": 2, "frequency_cm-1": 17, "speed_km_per_s": 2.6, "lifetime_ps": 70, "percent_of_heat": 2.2}, {"branch": 3, "at": "q = (1/5, 0, 0)", "equivalent_wavevectors": 2, "frequency_cm-1": 41, "speed_km_per_s": 7.5, "lifetime_ps": 11, "percent_of_heat": 2.1}, {"branch": 1, "at": "q = (1/5, 0, 0)", "equivalent_wavevectors": 2, "frequency_cm-1": 13, "speed_km_per_s": 2.3, "lifetime_ps": 110, "percent_of_heat": 1.9}, {"branch": 2, "at": "q = (0, 0, 1/7)", "equivalent_wavevectors": 2, "frequency_cm-1": 22, "speed_km_per_s": 2.8, "lifetime_ps": 46, "percent_of_heat": 1.7}, {"branch": 2, "at": "q = (1/5, 1/13, 0)", "equivalent_wavevectors": 4, "frequency_cm-1": 35, "speed_km_per_s": 4.1, "lifetime_ps": 12, "percent_of_heat": 1.5}, {"branch": 1, "at": "q = (1/5, 1/13, 0)", "equivalent_wavevectors": 4, "frequency_cm-1": 26, "speed_km_per_s": 3.4, "lifetime_ps": 17, "percent_of_heat": 1.5}, {"branch": 1, "at": "q = (1/5, 0, −1/7)", "equivalent_wavevectors": 2, "frequency_cm-1": 23, "speed_km_per_s": 3.0, "lifetime_ps": 32, "percent_of_heat": 1.3}], "heat_capacity_weighted_anharmonic_linewidth_percent_of_frequency": 6.3, "cubic_forces_at_classical_thermal_displacements_percent_of_harmonic": 21, "four_phonon_percent_of_heat_carrying_phonons_scattering": 21, "tunnelling_percent_of_conductivity": 23}, "ground_state": {"method": "r²SCAN+U", "program": "dft", "energy_above_hull_meV_per_atom": 56, "magnetic_order": "antiferromagnetic", "kind_of_order_is_decided_in_this_method": false}, "notes_on_the_results": {"notes": ["The direction of the lowest principal value lies 17° from the normal to a and b.", "The conductivity would be 25% higher without four-phonon scattering, and unchanged in the relaxation-time approximation.", "Our own correction for the longest sound waves, which phono3py's mesh samples poorly, gives 9% of the conductivity.", "Tunnelling isn't calculated again for the mean values without four-phonon scattering, with one isotope of each element and in grains, but is held at 0.73 W/(m K).", "By the fitted force constants, the lowest optical mode at Γ is 106 cm⁻¹, moving the atoms mostly along b, with 70% of its kinetic energy on Zr, 15% on O and 15% on V; and the lowest mode of the waves that double the cell, at the zone-boundary point q = (1, 0, 0), is 44 cm⁻¹, moving the atoms mostly along b, with 41% of its kinetic energy on Zr, 33% on O (11% on O2) and 26% on V.", "At 600 K its phonons are strongly damped. Heat then also shifts their frequencies, which is left out, and can change the value by a third or more.", "A separate calculation of its harmonic spectrum, by frozen waves, found no imaginary mode at its own wavevectors.", "The remaining notes are on the crystal's structure and ground state.", "Another structure of this formula, one from Alexandria in space group P2/c, lies 51 meV per atom below the crystal.", "The magnetic order is undecided, since the lowest states are too close to rank with confidence.", "The gap depends on the order: in r²SCAN+U and on the same k-points, another state, with a net moment of 1.0 μB per formula unit, has a gap that is 0.08 eV narrower."]}, "run_times": {"this_property": ["Drawing of randomly displaced supercells: 2 s on 4 vCPUs (Intel Xeon).", "r²SCAN+U single point, 62 runs (spin-polarised): from 55 s (72 atoms, 10 k-points) to 6.1 min (120 atoms, 10 k-points) on 16 vCPUs, summing to 2.0 h.", "PBEsol+U single point, 4 runs (24 atoms, spin-polarised): from 11 s to 16 s (both of those: 18 k-points, light settings) on 4 vCPUs (AMD EPYC), summing to 54 s.", "PBEsol+U single point (24 atoms, 120 k-points, spin-polarised): 16 s on 16 vCPUs (AMD EPYC).", "PBEsol+U search for the lowest filling of the orbitals, 2 runs (24 atoms, 8 k-points, spin-polarised, light settings): 10 to 19 s each on 4 vCPUs (AMD EPYC).", "PBEsol+U relaxation (24 atoms, 36 k-points, spin-polarised, 7 steps): 14 s on 16 vCPUs (AMD EPYC).", "PBEsol+U single point with band energies, 3 runs (24 atoms, 120 k-points, spin-polarised): from 16 s (bands at 15 k-points) to 31 s (bands at 94 k-points) on 16 vCPUs, summing to 67 s.", "PBEsol+U DFPT permittivity and Born charges with their ground state (24 atoms, 60 k-points, 240-point k-mesh for the field's response in a reduced basis, spin-polarised): 7.8 min on 16 vCPUs (AMD EPYC).", "phono3py and FourPhonon, phonon Boltzmann transport with three-phonon scattering and randomly sampled four-phonon processes, after a fit of force constants to given forces (12 atoms, 910 three-phonon q-points): 9.0 min on 16 vCPUs (AMD EPYC).", "Together these used 37 vCPU-hours."]}}